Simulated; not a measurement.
{"formula": "LaYCu2O2Se2", "space_group": "P4mm", "property": "Bader charges", "method": {"name": "r²SCAN, with Bader's analysis of the density", "program": "our DFT code", "known_error": "In our tests on over 100 crystals, our DFT code's and VASP's mean charges of an element differed by 0.01 e in the median, and by about 0.3 e at most, in perchlorates, where our DFT code's match a calculation with all the electrons."}, "notes": ["A Bader charge is not an oxidation state: in a salt it's usually smaller, and in an alloy it also counts how the atoms share the space.", "Our own script averages the atoms' charges, and gives any maximum of the density on a bond between two like atoms of a non-metal or metalloid to those atoms.", "The remaining notes are on the crystal's structure and ground state.", "r²SCAN binds monovalent Cu in oxides too weakly against divalent Cu and the metal, by about 0.1 eV for each Cu atom in our test against measurement. So it makes Cu₂O unstable against CuO and Cu, though the real one is stable.", "r²SCAN puts Cu's and Ag's filled d levels too high, so such a compound's gap is typically 0.6 to 1.1 eV too narrow, and can close."], "values": {"mean_charges_e": {"La": 2.02, "Y": 2.17, "Cu": 0.35, "O": -1.38, "Se": -1.06}, "mean_basin_volumes_Å3": {"La": 18.9, "Y": 13.9, "Cu": 13.5, "O": 12.9, "Se": 26.2}}, "structure": {"cell": {"a": 3.966, "c": 8.777}, "sites": [["La", "1a", 0, 0, 0], ["Y", "1b", 0.5, 0.5, 0.2681], ["Cu", "2c", 0.5, 0, 0.6329], ["O", "2c", 0.5, 0, 0.1476], ["Se", "1a", 0, 0, 0.461], ["Se", "1b", 0.5, 0.5, 0.8084]], "relaxed_in": "r²SCAN", "starting_structure": "a calculated one from the Open Quantum Materials Database"}, "ground_state": {"method": "r²SCAN", "program": "our DFT code", "energy_above_hull_meV_per_atom": 19, "magnetic_order": "none"}, "run_times": {"this_property": ["Our DFT code, r²SCAN single point with Bader charges (8 atoms, 294 k-points): 17 s on 4 vCPUs (AMD EPYC)."]}}